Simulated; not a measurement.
{"formula": "CoRuF6", "space_group": "R-3", "property": "surface energy and band edges", "of": {"face": "(0 1 -1 2)", "termination": "half a plane of F, with 2 F at 1.28 Å, CoRu at 1.79 Å, 2 F at 2.31 Å, 2 F at 3.62 Å and 2 F at 4.94 Å beneath it as cut"}, "method": {"name": "r²SCAN+U (U = 2.3 eV on Co) on a slab, with HSE06 for the band edges that are marked so", "program": "dft", "known_error": "Magnets with a gap are untested, and on ten faces of other crystals ionisation energies were on average 0.8 eV too low in r²SCAN and 0.4 eV off in HSE06, and up to 1.7 and 1.1 too low. No slab in those tests had a U."}, "notes": ["The slab was started in the crystal's magnetic order, and no other was tried at the face.", "The band edges are the crystal's own, and leave out the face's states in the gap.", "The moments are sizes, for each element's outermost atoms, however deep those lie. Each is within a sphere whose radius is about 0.4 of its atom's shortest bond, so a change in that bond at the face changes the value by that alone.", "The cut leaves half of one plane on each side, and a face that ends in a whole plane can have very different values.", "The cut breaks 7.3 Co–F (2.01 Å) bonds per nm², for the two new faces together.", "In the slab's middle, the orbitals that have a U started from the crystal's own filling. Near its faces they went on from a thinner slab's, which had started from that too. The free atoms were slightly shaken. The outer ions' other fillings weren't searched, and one may lie lower.", "The slab is bare and stoichiometric. A learned potential (PET-OMat) chose its cut and starting positions, from which r²SCAN+U relaxed it, with its middle held. A reconstruction may have been missed.", "The remaining notes are on the crystal's structure and ground state.", "r²SCAN+U can choose the wrong magnetic order, or give one to a crystal that really has none."], "caution": "Some of these results are doubtful; see the notes after them.", "structure": {"cell": {"a": 5.019, "c": 13.707}, "sites": [["Co", "3a", 0, 0, 0], ["Ru", "3b", 0, 0, 0.5], ["F", "18f", 0.0125, 0.3645, 0.2487]], "relaxed_in": "r²SCAN+U (U = 2.3 eV on Co)", "starting_structure": "a calculated one, made by putting other elements into a structure from the Materials Project or the Crystallography Open Database and relaxing it with the learned potential PET-OMat", "slab": {"atoms": 48, "thickness_A": 22.0, "surface_cell": {"a": 5.01, "b": 5.43, "gamma": 90.1}}}, "values": {"surface_energy_J_per_m2": 0.32, "ionisation_energy_eV": 7.3, "electron_affinity_eV": 6.64, "ionisation_energy_hse06_eV": 8.67, "electron_affinity_hse06_eV": 6.27, "gap_at_face_eV": 0.42, "filled_surface_states_above_valence_top_eV": 0.25, "tensile_surface_stress_averaged_over_directions_N_per_m": 0.5, "outer_atoms_move_out_from_slab_middle_A": {"F": 0.02}, "moment_within_spheres_of_topmost_atoms_μB": {"Co": 2.59, "Ru": 1.07}, "their_moment_within_spheres_in_the_crystal_μB": {"Co": 2.62, "Ru": 1.16}}, "ground_state": {"method": "r²SCAN+U", "program": "dft", "energy_above_hull_meV_per_atom": 0, "magnetic_order": "antiferromagnetic"}, "notes_on_the_results": {"notes": ["Those differ slightly, which adds to the error of any difference between the runs, and can by itself fail a check.", "In HSE06 the crystal and the slab may have their open shells in different states, so its band edges are less sure.", "The remaining notes are on the crystal's structure and ground state.", "In its magnetic order, a distortion strains the crystal by up to 0.5% and shifts atoms by up to 0.03 Å, which is averaged out in the structure that is given.", "The crystal has moments on Ru, which has no U, and in our tests on such compounds the gap in r²SCAN+U was typically a third of HSE06's.", "The ground state leaves out spin–orbit coupling, which is strong on Ru, and can change or remove the moments, and with them the order and any gap."]}, "run_times": {"this_property": ["The learned potential PET-OMat, first guess at the structure, which DFT may not use (16 atoms): 7 s on 4 vCPUs (AMD EPYC).", "The learned potential PET-OMat, screening and relaxations of candidate slabs, 4 runs: from 2.1 min (at most 96 atoms, 1 face) to 7.3 min (at most 96 atoms, 13 faces) on 16 vCPUs (AMD EPYC), summing to 16 min.", "r²SCAN+U relaxation in a fixed cell, 9 runs (spin-polarised): from 43 s (16 atoms, 180 k-points, 7 steps) to 14 min (80 atoms, 40 k-points, cell with vacuum, 7 steps) on 16 vCPUs, summing to 44 min.", "r²SCAN+U single point, 11 runs (spin-polarised): from 11 s (16 atoms, 192 k-points) to 25 min (80 atoms, 77 k-points, cell with vacuum) on 16 vCPUs, summing to 37 min.", "r²SCAN+U single point with band energies, 3 runs (spin-polarised): from 18 s (16 atoms, 96 k-points, bands at 1 k-point) to 11 min (80 atoms, 77 k-points, bands at 29 k-points, cell with vacuum) on 16 vCPUs, summing to 18 min.", "r²SCAN+U single point with band energies (16 atoms, 32 k-points, bands at 1 k-point, spin-polarised): 30 s on 4 vCPUs (Intel Xeon).", "HSE06 single point (16 atoms, 32 k-points, spin-polarised): 22 s on 16 vCPUs (AMD EPYC).", "HSE06 single point, with its SCF unconverged, 2 runs (12 k-points, spin-polarised, cell with vacuum): 1.7 min (32 atoms) and 23 min (48 atoms) on 16 vCPUs.", "HSE06 single point (32 atoms, 12 k-points, spin-polarised, cell with vacuum): 32 min on 16 vCPUs (AMD EPYC).", "r²SCAN+U relaxation in a fixed cell, with its SCF unconverged (48 atoms, 15 k-points, spin-polarised, cell with vacuum): 17 min on 16 vCPUs (Intel Xeon).", "r²SCAN+U relaxation in a fixed cell (48 atoms, 15 k-points, spin-polarised, cell with vacuum, 8 steps): 68 min on 32 vCPUs (Intel Xeon).", "HSE06 single point, unfinished (48 atoms, 12 k-points, spin-polarised, cell with vacuum): 20 h on 16 vCPUs (Intel Xeon).", "Together these used 407 vCPU-hours.", "These runs were for 3 cuts of its faces together."]}}